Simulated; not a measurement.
{"formula": "Tl2MnBr3Cl", "space_group": "Immm", "property": "electric field gradients and quadrupole couplings", "method": {"name": "r²SCAN+U+rVV10 (U = 1.7 eV on Mn)", "program": "dft", "known_error": "In our tests on 74 crystals, none a known magnet or with a U, 83 quadrupole couplings lay typically 10% from the measured ones, but small ones can be far off, and in four salts with nearly degenerate d orbitals Fe's Mössbauer splittings were mostly 1.6 to 3 times too large."}, "notes": ["The gradients are for atoms at rest. Vzz is the tensor's principal value of largest size. A coupling is the size of eQVzz/h, for the isotope's tabulated quadrupole moment Q (Stone, IAEA, INDC(NDS)-0833, 2021). A site's number counts its element's sites in the structure's order.", "Spin–orbit coupling is left out, which can move the gradients at and beside Tl. In our tests it moved some heavy elements' by next to nothing, and Bi's in Bi₂Se₃ by over half.", "We haven't compared a gradient at Tl with measurement, so the known error doesn't cover it.", "The gradients are those of the magnetic state, whose order, uneven filling of the orbitals or slight distortion can give a site a gradient or an asymmetry that the structure's symmetry forbids. Where it makes a site's atoms differ, the largest is given. An NQR line leaves out the hyperfine field of that order, which would split it.", "The remaining notes are on the crystal's structure and ground state.", "In our tests on five chlorides and bromides, the gap in r²SCAN with a U was up to 1.5 eV too narrow.", "With spin–orbit coupling a gap in r²SCAN+U+rVV10 is usually too narrow, so it needn't be nearer the real one than the gap without.", "r²SCAN+U+rVV10 can choose the wrong magnetic order, or give one to a crystal that really has none."], "structure": {"cell": {"a": 4.932, "b": 5.235, "c": 16.539}, "sites": [["Tl", "4i", 0, 0, 0.3582], ["Mn", "2a", 0, 0, 0], ["Br", "2d", 0.5, 0, 0.5], ["Br", "4i", 0, 0, 0.1633], ["Cl", "2b", 0, 0.5, 0.5]], "relaxed_in": "r²SCAN+U+rVV10 (U = 1.7 eV on Mn)", "starting_structure": "a calculated one from the Alexandria database"}, "values": {"sites": {"Tl": {"Vzz_1e21_V_per_m2": -5.09, "asymmetry": 0.53}, "Mn": {"Vzz_1e21_V_per_m2": -1.19, "asymmetry": 0.53, "isotope": "55Mn", "quadrupole_coupling_size_MHz": 9.52, "highest_NQR_line_MHz": 2.72}, "Br1": {"Vzz_1e21_V_per_m2": 15.1, "asymmetry": 0.09, "isotope": "79Br", "quadrupole_coupling_size_MHz": 113, "highest_NQR_line_MHz": 56.5}, "Br2": {"Vzz_1e21_V_per_m2": 10.5, "asymmetry": 0.15, "isotope": "79Br", "quadrupole_coupling_size_MHz": 78.7, "highest_NQR_line_MHz": 39.5}, "Cl": {"Vzz_1e21_V_per_m2": 9.26, "asymmetry": 0.13, "Vzz_axis": "along a (towards a neighbouring Mn)", "isotope": "35Cl", "quadrupole_coupling_size_MHz": 18.3, "highest_NQR_line_MHz": 9.17}}}, "ground_state": {"method": "r²SCAN+U+rVV10", "program": "dft", "energy_above_hull_meV_per_atom": 30, "magnetic_order": "antiferromagnetic"}, "notes_on_the_results": {"notes": ["By Löwdin's projections, Cl's p orbital along the axis of Vzz holds 1.80 electrons, and the two across it 1.89 each on average. These counts move charge from anions to cations, so they compare only between sites with like neighbours, and to about 0.03 electron. In our tests an imbalance of under 0.2 electron followed the gradient poorly."]}, "run_times": {"this_property": ["r²SCAN+U+rVV10 single point with electric field gradients (14 atoms, 90 k-points, spin-polarised): 38 s on 16 vCPUs (Intel Xeon).", "r²SCAN+U+rVV10 single point (14 atoms, 90 k-points, spin-polarised): 55 s on 16 vCPUs (Intel Xeon).", "Together these used 25 vCPU-minutes."]}}